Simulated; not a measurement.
{"formula": "BiScSe3", "space_group": "P2_1/m", "property": "lattice thermal conductivity", "of": {"temperature_K": 300}, "method": {"name": "the phonons' Boltzmann equation with three-phonon, four-phonon and isotope scattering, and wave-like tunnelling between branches, on forces from r²SCAN+rVV10", "program": "The DFT code, phono3py 4.13 and FourPhonon 1.3, with our own scripts for the force constants", "known_error": "In our test of r²SCAN near 300 K on 44 crystals that are bonded in three dimensions, it lay typically 13% above single crystals' measured values and 50% above polycrystals', and one in ten was off by a factor of 2."}, "notes": ["The crystal is taken as perfectly ordered, and any mixing of its elements on one kind of site, as in a solid solution, would usually lower the conductivity, and greatly if their masses differ widely.", "The conductivity is a mean over directions, for the perfect lattice as it is at 0 K, whether or not that survives to this temperature.", "The force constants were fitted to the forces in 142 randomly displaced supercells, with Born charges found by perturbation theory with r²SCAN.", "The strongest bonds set the cubic forces' share, which says little of a loosely held atom.", "The carriers' medians are weighted by the heat that each mode carries, and that of the free path needn't be the product of the other two. These medians follow whichever modes still carry the heat, so more scattering can raise them.", "The carriers' speed along a direction is only its part that way, and the figures that name no direction are of the mean.", "Branches are counted from the lowest at each wavevector.", "The phonons' mesh has 945 wavevectors, and a listed mode's share of the heat is that of all its equivalent wavevectors together. The modes nearest Γ also stand for the longer waves that the mesh misses, so their shares, and those of the lowest frequencies, depend on the mesh.", "Tunnelling between branches is in the conductivity, and is left out of the shares of the heat and of the medians.", "The grains' walls are taken to scatter every phonon. The values by axis within one grain have the bulk crystal's tunnelling.", "An element's sites are numbered in the order in which the structure lists them.", "Wavevectors q are in the reciprocal axes of the conventional cell.", "The vibrations are calculated without spin–orbit coupling, which can shift them with such heavy atoms.", "The remaining notes are on the crystal's structure and ground state.", "Without spin–orbit coupling, the gap in r²SCAN+rVV10 of a compound of Pb, Bi or Po can be far wider than the real one, as it is in PbTe and Bi₂Te₃.", "With spin–orbit coupling a gap in r²SCAN+rVV10 is usually too narrow, so it needn't be nearer the real one than the gap without."], "structure": {"cell": {"a": 6.723, "b": 3.975, "c": 10.41, "beta": 100.09}, "sites": [["Bi", "2e", 0.1511, 0.25, 0.1483], ["Sc", "2e", 0.2656, 0.25, 0.5148], ["Se", "2e", 0.5364, 0.25, 0.3467], ["Se", "2e", 0.7367, 0.25, 1.0144], ["Se", "2e", 0.9466, 0.25, 0.6388]], "relaxed_in": "r²SCAN+rVV10", "starting_structure": "a calculated one from the Alexandria database"}, "values": {"conductivity_W_per_m_K": 2.0, "conductivity_by_axis_W_per_m_K": {"a": 1.5, "b": 2.9, "c": 1.4}, "principal_conductivities_W_per_m_K": [1.1, 1.9, 2.9], "isotopically_pure_conductivity_W_per_m_K": 2.0, "conductivity_in_100_nm_grains_W_per_m_K": 1.3, "conductivity_by_axis_within_one_100_nm_grain_W_per_m_K": {"a": 0.94, "b": 2.1, "c": 0.76}, "frequency_below_which_heat_is_carried_in_100_nm_grains_cm-1": {"50%": 45, "90%": 149}, "percent_of_heat_by_the_lowest_three_branches_in_100_nm_grains": 47, "lattice_thermal_diffusivity_mm2_per_s": 1.4, "isochoric_heat_capacity_MJ_per_m3_K": 1.45, "heat_carriers": {"median_free_path_nm": 36, "median_speed_km_per_s": 1.7, "median_lifetime_ps": 21, "percent_of_heat_capacity_that_carries_half_the_heat": 0.67}, "heat_carriers_along_the_best_direction": {"median_speed_km_per_s": 1.3, "median_lifetime_ps": 10, "percent_of_heat_capacity_that_carries_half_the_heat": 1.5}, "heat_carriers_along_the_worst_direction": {"median_speed_km_per_s": 1.0, "median_lifetime_ps": 34, "percent_of_heat_capacity_that_carries_half_the_heat": 0.21}, "frequency_below_which_heat_is_carried_cm-1": {"50%": 27, "90%": 110}, "percent_of_heat_by_frequency_cm-1": {"0 to 25": 48, "25 to 50": 22, "50 to 75": 12, "75 to 100": 6, "100 to 125": 3, "125 to 150": 2, "150 to 175": 1, "175 to 200": 1, "200 to 225": 2, "over 225": 3}, "percent_of_heat_by_branch": {"1": 21, "2": 22, "3": 21, "4": 5, "5": 7, "6": 3, "7 to 30": 21}, "modes_that_carry_the_most_heat": [{"branch": 3, "at": "q = (0, 0, 1/7)", "equivalent_wavevectors": 2, "frequency_cm-1": 16, "speed_km_per_s": 3.5, "lifetime_ps": 140, "percent_of_heat": 4.5}, {"branch": 2, "at": "q = (0, 1/15, 1/7)", "equivalent_wavevectors": 4, "frequency_cm-1": 15, "speed_km_per_s": 2.1, "lifetime_ps": 110, "percent_of_heat": 2.8}, {"branch": 3, "at": "q = (0, 1/15, 0)", "equivalent_wavevectors": 2, "frequency_cm-1": 21, "speed_km_per_s": 3.6, "lifetime_ps": 60, "percent_of_heat": 2.8}, {"branch": 3, "at": "q = (1/9, 0, 0)", "equivalent_wavevectors": 2, "frequency_cm-1": 19, "speed_km_per_s": 3.2, "lifetime_ps": 73, "percent_of_heat": 2.6}, {"branch": 1, "at": "q = (1/9, 0, 0)", "equivalent_wavevectors": 2, "frequency_cm-1": 9, "speed_km_per_s": 2.0, "lifetime_ps": 150, "percent_of_heat": 2.1}, {"branch": 2, "at": "q = (1/9, 1/15, 0)", "equivalent_wavevectors": 4, "frequency_cm-1": 16, "speed_km_per_s": 1.9, "lifetime_ps": 96, "percent_of_heat": 2.0}, {"branch": 2, "at": "q = (1/9, 0, 0)", "equivalent_wavevectors": 2, "frequency_cm-1": 11, "speed_km_per_s": 1.8, "lifetime_ps": 160, "percent_of_heat": 1.8}, {"branch": 1, "at": "q = (1/9, 0, −1/7)", "equivalent_wavevectors": 2, "frequency_cm-1": 10, "speed_km_per_s": 1.9, "lifetime_ps": 150, "percent_of_heat": 1.7}], "heat_capacity_weighted_anharmonic_linewidth_percent_of_frequency": 2.6, "cubic_forces_at_classical_thermal_displacements_percent_of_harmonic": 20, "four_phonon_percent_of_heat_carrying_phonons_scattering": 9, "tunnelling_percent_of_conductivity": 7}, "ground_state": {"method": "r²SCAN+rVV10", "program": "dft", "energy_above_hull_meV_per_atom": 35, "magnetic_order": "none"}, "notes_on_the_results": {"notes": ["The direction of the lowest principal value lies 34° from c.", "The conductivity would be 10% higher without four-phonon scattering, and 2% lower in the relaxation-time approximation.", "Our own correction for the longest sound waves, which phono3py's mesh samples poorly, gives 14% of the conductivity.", "Tunnelling isn't calculated again for the mean values without four-phonon scattering, with one isotope of each element and in grains, but is held at 0.14 W/(m K).", "By the fitted force constants, the lowest optical mode at Γ is 36 cm⁻¹, with 70% of its kinetic energy on Bi and 28% on Se (25% on Se2); and the lowest mode of the waves that double the cell, at q = (0, 0, 1/2), is 17 cm⁻¹, with 54% of its kinetic energy on Se (19% on Se3 and 18% on Se2), 35% on Bi and 11% on Sc. Under 40 cm⁻¹ the fit can be off by tens of cm⁻¹, and can hide a weak instability.", "A separate calculation of its harmonic spectrum, by frozen waves, found no imaginary mode at its own wavevectors."]}, "run_times": {"this_property": ["Drawing of randomly displaced supercells: 1 s on 4 vCPUs (Intel Xeon).", "r²SCAN+rVV10 single point, 146 runs: from 8 s (30 atoms, 8 k-points) to 57 s (50 atoms, 24 k-points) on 16 vCPUs (AMD EPYC), summing to 44 min.", "r²SCAN DFPT permittivity and Born charges with their ground state (10 atoms, 80 k-points, further k-points of its own for the field's response): 34 s on 16 vCPUs (AMD EPYC).", "phono3py and FourPhonon, phonon Boltzmann transport with three-phonon scattering and randomly sampled four-phonon processes, after a fit of force constants to given forces (10 atoms, 945 three-phonon q-points): 7.1 min on 16 vCPUs (AMD EPYC).", "Together these used 14 vCPU-hours."]}}